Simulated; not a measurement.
{"formula": "AgTaO3", "space_group": "Pnma", "property": "effective masses", "method": {"name": "r²SCAN without spin–orbit coupling or phonons, as the bare bands' conductivity masses, averaged over each edge's carriers at 300 K", "program": "The DFT code and BoltzTraP2 26.3.1", "known_error": "We have no test on bands as narrow as its holes', whose masses depend strongly on the functional, and whose real carriers often hop as small polarons, while in our tests the electrons' masses of 12 semiconductors were 8% off HSE06's."}, "notes": ["A carrier's mass is the harmonic mean over directions.", "The distance to the next band is the least at one k-point, among the states within 0.1 eV of the edge.", "Spin–orbit coupling on its heavy atoms can change the masses markedly.", "Coordinates of k are in the reciprocal axes of the conventional cell.", "The remaining notes are on the crystal's structure and ground state.", "r²SCAN puts Cu's and Ag's filled d levels too high, so such a compound's gap is typically 0.8 to 1.5 eV too narrow, and can close."], "caution": "Some of these results are doubtful; see the notes after them.", "structure": {"cell": {"a": 5.585, "b": 7.851, "c": 5.525}, "sites": [["Ag", "4c", 0.0078, 0.25, 0.4983], ["Ta", "4a", 0, 0, 0], ["O", "4c", 0.4925, 0.25, 0.5585], ["O", "8d", 0.2233, 0.5295, 0.7226]], "relaxed_in": "r²SCAN", "starting_structure": "a calculated one from the Open Quantum Materials Database"}, "values": {"electron_mass_mₑ": 0.49, "electron_masses_by_direction_mₑ": {"along a": 0.46, "along c": 0.48, "along b": 0.55}, "electron_density_of_states_mass_mₑ": 1.5, "effective_density_of_conduction_states_at_300_K_per_cm3": 4.8e+19, "conduction_bottom_at": "Γ", "distance_to_the_next_conduction_band_eV": 0.0, "hole_mass_mₑ": 4.3, "hole_masses_by_direction_mₑ": {"along b": 3.3, "along c": 4.8, "along a": 5.4}, "hole_density_of_states_mass_mₑ": 15, "effective_density_of_valence_states_at_300_K_per_cm3": 1.4e+21, "valence_top_at": "near k = (0.13, 0.5, 0.48)", "distance_to_the_next_valence_band_eV": 0.0}, "ground_state": {"method": "r²SCAN", "program": "dft", "energy_above_hull_meV_per_atom": 0, "magnetic_order": "none"}, "notes_on_the_results": {"notes": ["Two bands meet at the valence top, to within 5 meV.", "HSE06 puts the valence top at Γ, so the holes' masses may differ from these."]}, "run_times": {"this_property": ["r²SCAN single point with band energies, 6 runs (20 atoms, 36 k-points): from 7 s (bands at 50 k-points) to 28 s (bands at 320 k-points) on 16 vCPUs (AMD EPYC), summing to 1.7 min.", "r²SCAN single point with band energies (20 atoms, 36 k-points, bands at 1 k-point): 9 s on 4 vCPUs (AMD EPYC).", "BoltzTraP2, band interpolation and Boltzmann transport (20 atoms, 14 bands, 791 irreducible k-points): 25 s on 4 vCPUs (Intel Xeon).", "Together these used 30 vCPU-minutes."]}}